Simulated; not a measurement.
{"formula": "TlGeICl2", "space_group": "Cm", "property": "relaxed structure and formation energy", "method": {"name": "r²SCAN+rVV10", "program": "our DFT code"}, "notes": ["A learned potential took the relaxation's first steps, and DFT finished it. No distortion of lower symmetry was looked for, except any that an order of spins or orbitals brings, so the crystal may be unstable against one.", "The values with spin–orbit coupling rest on a further run, with no atom moved. All the others leave it out. In our tests on six compounds, our DFT code and VASP differed by 0.01 eV per atom on average in the coupling's effect on the formation energy.", "The hull is built from a list of measured and predicted phases of these elements, in the same method. Most of those were relaxed by a learned potential and then loosely by DFT, which in a few left the potential's cell as it was.", "Without spin–orbit coupling, which lowers free atoms of Tl, Pb, Bi and Po, the cohesive energy is too high.", "Our list of phases has no other structure of this formula, so none was compared.", "Without spin–orbit coupling, the gap in r²SCAN+rVV10 of a halide of Tl or Pb is typically about 10% too narrow."], "structure": {"cell": {"a": 7.579, "b": 7.351, "c": 5.969, "beta": 93.04}, "sites": [["Tl", "2a", 0, 0, 0], ["Ge", "2a", 0.5057, 0, 0.6282], ["I", "2a", 0.4775, 0, 0.1494], ["Cl", "4b", 0.2164, 0.263, 0.66]], "relaxed_in": "r²SCAN+rVV10", "before_relaxation": {"source": "a calculated one, made by putting other elements into a structure from the Materials Project or the Crystallography Open Database and relaxing it with the learned potential PET-OMat", "space_group": "Cm", "cell": {"a": 8.048, "b": 7.668, "c": 6.263, "beta": 90.04}, "sites": [["Tl", "2a", 0, 0, 0], ["Ge", "2a", 0.4872, 0, 0.6884], ["I", "2a", 0.4331, 0, 0.1385], ["Cl", "4b", 0.186, 0.2705, 0.6915]]}}, "values": {"formation_energy_eV_per_atom": -0.846, "energy_above_hull_meV_per_atom": 48, "cohesive_energy_eV_per_atom": 2.94, "band_gap_eV": 0.81, "gap_is_direct": true, "least_direct_gap_eV": 0.81, "density_g_per_cm3": 4.75, "volume_Å3_per_atom": 33.21, "magnetic_order": "none", "formation_energy_with_spin_orbit_eV_per_atom": -0.804, "band_gap_with_spin_orbit_eV": 0.79, "least_direct_gap_with_spin_orbit_eV": 0.79, "dimensions_of_bonding": 3, "is_polar": true, "nearest_neighbours_Å": {"Ge–Cl": 2.36, "Ge–I": 2.85, "Tl–Cl": 3.3}, "neighbours": {"Tl": "4 Cl (2 at 3.30 and 2 at 3.36 Å) and 3 I (1 at 3.68 and 2 at 3.79 Å) [1 more I at 4.11 Å]", "Ge": "4 Cl (2 at 2.36 and 2 at 2.94 Å, the nearest two 95° apart) and 2 I at 2.85 and 3.13 Å [GeCl₄I₂ octahedron, uneven bonds, angles 81 to 95°]", "I": "2 Ge at 2.85 and 3.13 Å (172° apart) and 3 Tl (1 at 3.68 and 2 at 3.79 Å)", "Cl": "2 Ge at 2.36 and 2.94 Å (170° apart) and 2 Tl at 3.30 and 3.36 Å"}, "lowest_mixture_of_other_formulas": [{"formula": "TlGeCl3", "space_group": "P2_1/m", "share_of_atoms": 0.667, "formation_energy_eV_per_atom": -1.101, "structure_is_from": "Alexandria"}, {"formula": "Tl4GeI6", "space_group": "P4/mnc", "share_of_atoms": 0.183, "formation_energy_eV_per_atom": -0.622, "structure_is_from": "the Materials Project"}, {"formula": "GeI2", "space_group": "R-3m", "share_of_atoms": 0.15, "formation_energy_eV_per_atom": -0.307, "structure_is_from": "the Materials Project"}], "energy_above_that_mixture_meV_per_atom": 48}, "notes_on_the_results": {"notes": ["Through its 3 I and 4 Cl, Tl shares faces with 3 Ge, edges with 4 Tl and 1 Ge, and corners with 2 Tl and 3 Ge. Through its 2 I and 4 Cl, Ge shares faces with 3 Tl, an edge with 1 Tl, and corners with 3 Tl and 6 Ge (Ge–Cl/I–Ge 170 to 172°).", "The crystal's strongest bonds, judged by their lengths, formed layers before its relaxation, and now form a three-dimensional network. A bond that joins them, Ge–I, has shortened from 3.47 to 2.85 Å.", "The formation energy is relative to hcp Tl, diamond Ge, solid I₂ and Cl₂ molecules.", "No moments survive from a start with parallel spins.", "The band gap is direct, at the zone-boundary point k = (1, 0, −0.5). Here k is in the reciprocal axes of the conventional cell."], "on_the_method": {"known_error": "On compounds with a large volume per atom in our tests, it missed measured formation enthalpies by 0.06 eV per atom and volumes by 1.7% on average. Its competing phases and elements may have used any of our builds. Put on one zero, their energies agreed within 0.13 meV per atom in nine of ten, but about one magnetic run in fifty ended in another state."}}, "run_times": {"relaxation_and_ground_state": ["Our DFT code, r²SCAN+rVV10 single point, 2 runs (5 atoms): 8 s (36 k-points) and 14 s (54 k-points, spin-polarised) on 4 vCPUs (Intel Xeon).", "Our DFT code, r²SCAN+rVV10 relaxation, 2 runs (5 atoms): 23 s (108 k-points, 7 steps) and 32 s (54 k-points, 12 steps) on 4 vCPUs (Intel Xeon).", "Our DFT code, r²SCAN+rVV10 relaxation (5 atoms, 240 k-points, 7 steps): 12 s on 16 vCPUs (Intel Xeon).", "Our DFT code, r²SCAN+rVV10 single point with band energies, 3 runs (5 atoms, 54 k-points): from 7 s (bands at 22 k-points) to 22 s (bands at 114 k-points) on 4 vCPUs (Intel Xeon), summing to 36 s.", "Our DFT code, r²SCAN+rVV10+SOC single point with band energies (5 atoms, 36 k-points, bands at 11 k-points): 17 s on 4 vCPUs (Intel Xeon).", "Together these used 12 vCPU-minutes."]}}